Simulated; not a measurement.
{"formula": "Ir4AlB3", "space_group": "Pmmm", "property": "Bader charges", "method": {"name": "r²SCAN, with Bader's analysis of the density", "program": "our DFT code", "known_error": "In our tests on over 100 crystals, our DFT code's and VASP's mean charges of an element differed by 0.01 e in the median, and by about 0.3 e at most, in perchlorates, where our DFT code's match a calculation with all the electrons."}, "notes": ["Sites are numbered by element in the order of the structure's list, and are given only where an element's atoms differ by 0.05 e or more.", "A Bader charge is not an oxidation state: in a salt it's usually smaller, and in an alloy it also counts how the atoms share the space.", "Our own script averages the atoms' charges, and gives any maximum of the density on a bond between two like atoms of a non-metal or metalloid to those atoms.", "Electrons between the atoms, as in an electride, count as an atom's unless the density has a maximum there.", "The values leave out spin–orbit coupling."], "values": {"mean_charges_e": {"Ir": -0.75, "Al": 2.18, "B": 0.27}, "charges_of_unlike_sites_e": {"Ir1": -0.23, "Ir2": -1.26, "Ir3": -0.25, "Ir4": -1.25}, "mean_basin_volumes_Å3": {"Ir": 17.1, "Al": 5.0, "B": 6.2}}, "structure": {"cell": {"a": 2.793, "b": 2.833, "c": 23.148}, "sites": [["Ir", "2q", 0, 0, 0.3079], ["Ir", "2r", 0, 0.5, 0.4203], ["Ir", "2s", 0.5, 0, 0.196], ["Ir", "2t", 0.5, 0.5, 0.0811], ["Al", "1a", 0, 0, 0], ["Al", "1d", 0.5, 0, 0.5], ["B", "2q", 0, 0, 0.1227], ["B", "2r", 0, 0.5, 0.2402], ["B", "2s", 0.5, 0, 0.3767]], "relaxed_in": "r²SCAN", "starting_structure": "a calculated one from the Open Quantum Materials Database"}, "ground_state": {"method": "r²SCAN", "program": "our DFT code", "energy_above_hull_meV_per_atom": 68, "magnetic_order": "none"}, "run_times": {"this_property": ["Our DFT code, r²SCAN single point with Bader charges (16 atoms, 540 k-points): 21 s on 16 vCPUs (AMD EPYC)."]}}